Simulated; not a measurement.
{"series": "The Ir–Zr system: Hall coefficients", "what_changes": "the structure, and the share of Zr where the formulas differ", "about": "These values are gathered from the members' own records, and the series may have further members that aren't given here. A pair of members is compared in the methods that have both. The methods disagree on it if two put it in opposite orders, each by more than any stated margin, and it's otherwise too close to tell if one is within that margin. Signs are counted likewise. A percentage is null where the mean size is within the margin. Agreement between methods doesn't show that they're right.", "quantities": [{"quantity": "the mean weak-field Hall coefficient at 295 K, for equal mean free paths, in 1e-10 m³/C", "methods_and_checks": ["Plane-wave PAW DFT, on perfect crystals at zero pressure, some of which may really be disordered, or stable only at another pressure or temperature. The main method is r²SCAN. Every method takes the main one's 0 K lattice. The transport is semiclassical, and the scattering isn't calculated: all states are assumed to have equal paths. The mean is a third of the Hall tensor's trace, and is negative for electrons. Our Hall coefficients missed their lab check, which was fixed beforehand for equal paths. In 15 nonmagnetic compounds at room temperature, two of them silicides and none an aluminide, the main method's differed from the measured ones by a median 59%, with one sign wrong, and 5 of 14 elements' signs were wrong too. For equal times the compounds' differed by 57%, with no sign wrong. With the phonons' own scattering they differed by 39%, with no sign wrong, in the 14 that gave a value. Most of the measurements are of films or were read off figures, and three doubtful ones were left out. Other studies of three of our worst misses, which we looked for only afterwards, differ from those used by up to tenfold and lie nearer to ours, so these figures may overstate our errors up to twofold."], "members": [{"member": "ZrIr3 (Pm-3m)", "note": "In HSE06 the program warned of a possible lower state, with a gap or unpaired spins, though true metals can get that warning too. None was searched for.", "r²SCAN": 1.65, "PBEsol": 1.64, "LAK": 1.77, "HSE06": 2.32, "r²SCAN with spin–orbit coupling": 1.65}, {"member": "ZrIr (Cmcm)", "note": "For a field along at least one axis, the Hall coefficient's sign depends on the scattering. In r²SCAN its ρλ differs 4.9-fold between directions, so a polycrystal's Hall coefficient can lie far from this mean.", "r²SCAN": 4.81, "PBEsol": 4.56, "LAK": 5.44, "HSE06": 6.48, "r²SCAN with spin–orbit coupling": 5.38}, {"member": "Zr5Ir3 (P6_3/mcm)", "note": "In HSE06 the program warned of a possible lower state, with a gap or unpaired spins, though true metals can get that warning too. None was searched for. In r²SCAN its ρλ differs 2.7-fold between directions, so a polycrystal's Hall coefficient can lie far from this mean.", "r²SCAN": -3.74, "PBEsol": -2.95, "LAK": -3.65, "HSE06": -3.14, "r²SCAN with spin–orbit coupling": -7.09}, {"member": "Zr2Ir (I4/mcm)", "note": "In HSE06 the program warned of a possible lower state, with a gap or unpaired spins, though true metals can get that warning too. None was searched for. Its lattice has imaginary harmonic phonons at 295 K in r²SCAN, of up to 8.5i meV. Whether the real crystal keeps this structure wasn't calculated. The mean Hall coefficient's sign depends on the scattering: r²SCAN's for equal paths is the opposite of that for equal times, and so may be wrong. In r²SCAN its bands' parts of the mean Hall coefficient for equal paths nearly cancel, so unequal scattering could change even its sign.", "r²SCAN": -0.773, "PBEsol": -1.03, "LAK": -0.685, "HSE06": -0.448, "r²SCAN with spin–orbit coupling": -1.43}], "agreement": {"margin": 0.05, "all methods": {"on_each_member's_sign": {"agree": 4, "disagree": 0}, "on_each_pair's_order": {"agree": 6, "disagree": 0}}, "PBEsol against r²SCAN": {"on_each_member's_sign": {"agree": 4, "disagree": 0}, "on_each_pair's_order": {"agree": 6, "disagree": 0}, "mean_difference": 0.0683, "mean_absolute_difference_as_percent_of_the_mean_size": 11.9, "mean_absolute_difference_in_changes_between_members_as_percent_of_their_mean_size": 12.0}, "LAK against r²SCAN": {"on_each_member's_sign": {"agree": 4, "disagree": 0}, "on_each_pair's_order": {"agree": 6, "disagree": 0}, "mean_difference": 0.232, "mean_absolute_difference_as_percent_of_the_mean_size": 8.5, "mean_absolute_difference_in_changes_between_members_as_percent_of_their_mean_size": 5.9}, "HSE06 against r²SCAN": {"on_each_member's_sign": {"agree": 4, "disagree": 0}, "on_each_pair's_order": {"agree": 6, "disagree": 0}, "mean_difference": 0.816, "mean_absolute_difference_as_percent_of_the_mean_size": 29.8, "mean_absolute_difference_in_changes_between_members_as_percent_of_their_mean_size": 14.6}, "r²SCAN with spin–orbit coupling against r²SCAN": {"on_each_member's_sign": {"agree": 4, "disagree": 0}, "on_each_pair's_order": {"agree": 6, "disagree": 0}, "mean_difference": -0.859, "mean_absolute_difference_as_percent_of_the_mean_size": 41.7, "mean_absolute_difference_in_changes_between_members_as_percent_of_their_mean_size": 44.2}}}, {"quantity": "the mean weak-field Hall coefficient at 295 K, for equal relaxation times, in 1e-10 m³/C", "methods_and_checks": ["Plane-wave PAW DFT, on perfect crystals at zero pressure, some of which may really be disordered, or stable only at another pressure or temperature. The main method is r²SCAN. Every method takes the main one's 0 K lattice. The transport is semiclassical, and the scattering isn't calculated: all states are assumed to have equal times. The mean is a third of the Hall tensor's trace, and is negative for electrons. Our Hall coefficients missed their lab check, which was fixed beforehand for equal paths. In 15 nonmagnetic compounds at room temperature, two of them silicides and none an aluminide, the main method's differed from the measured ones by a median 59%, with one sign wrong, and 5 of 14 elements' signs were wrong too. For equal times the compounds' differed by 57%, with no sign wrong. With the phonons' own scattering they differed by 39%, with no sign wrong, in the 14 that gave a value. Most of the measurements are of films or were read off figures, and three doubtful ones were left out. Other studies of three of our worst misses, which we looked for only afterwards, differ from those used by up to tenfold and lie nearer to ours, so these figures may overstate our errors up to twofold."], "members": [{"member": "ZrIr3 (Pm-3m)", "note": "In HSE06 the program warned of a possible lower state, with a gap or unpaired spins, though true metals can get that warning too. None was searched for.", "r²SCAN": 2.27, "PBEsol": 2.02, "LAK": 2.47, "HSE06": 3.17, "r²SCAN with spin–orbit coupling": 2.32}, {"member": "ZrIr (Cmcm)", "note": "For a field along at least one axis, the Hall coefficient's sign depends on the scattering. In r²SCAN its ρλ differs 4.9-fold between directions, so a polycrystal's Hall coefficient can lie far from this mean.", "r²SCAN": 5.06, "PBEsol": 4.86, "LAK": 5.88, "HSE06": 6.97, "r²SCAN with spin–orbit coupling": 5.54}, {"member": "Zr5Ir3 (P6_3/mcm)", "note": "In HSE06 the program warned of a possible lower state, with a gap or unpaired spins, though true metals can get that warning too. None was searched for. In r²SCAN its ρλ differs 2.7-fold between directions, so a polycrystal's Hall coefficient can lie far from this mean.", "r²SCAN": -9.38, "PBEsol": -7.64, "LAK": -9.3, "HSE06": -8.75, "r²SCAN with spin–orbit coupling": -16.6}, {"member": "Zr2Ir (I4/mcm)", "note": "In HSE06 the program warned of a possible lower state, with a gap or unpaired spins, though true metals can get that warning too. None was searched for. Its lattice has imaginary harmonic phonons at 295 K in r²SCAN, of up to 8.5i meV. Whether the real crystal keeps this structure wasn't calculated. The mean Hall coefficient's sign depends on the scattering: r²SCAN's for equal paths is the opposite of that for equal times, and so may be wrong. In r²SCAN its bands' parts of the mean Hall coefficient for equal paths nearly cancel, so unequal scattering could change even its sign.", "r²SCAN": 0.79, "PBEsol": 0.54, "LAK": 0.807, "HSE06": 0.547, "r²SCAN with spin–orbit coupling": -0.574}], "agreement": {"margin": 0.05, "all methods": {"on_each_member's_sign": {"agree": 3, "disagree": 1}, "on_each_pair's_order": {"agree": 6, "disagree": 0}}, "PBEsol against r²SCAN": {"on_each_member's_sign": {"agree": 4, "disagree": 0}, "on_each_pair's_order": {"agree": 6, "disagree": 0}, "mean_difference": 0.26, "mean_absolute_difference_as_percent_of_the_mean_size": 13.9, "mean_absolute_difference_in_changes_between_members_as_percent_of_their_mean_size": 13.4}, "LAK against r²SCAN": {"on_each_member's_sign": {"agree": 4, "disagree": 0}, "on_each_pair's_order": {"agree": 6, "disagree": 0}, "mean_difference": 0.279, "mean_absolute_difference_as_percent_of_the_mean_size": 6.4, "mean_absolute_difference_in_changes_between_members_as_percent_of_their_mean_size": 5.6}, "HSE06 against r²SCAN": {"on_each_member's_sign": {"agree": 4, "disagree": 0}, "on_each_pair's_order": {"agree": 6, "disagree": 0}, "mean_difference": 0.799, "mean_absolute_difference_as_percent_of_the_mean_size": 21.0, "mean_absolute_difference_in_changes_between_members_as_percent_of_their_mean_size": 15.0}, "r²SCAN with spin–orbit coupling against r²SCAN": {"on_each_member's_sign": {"agree": 3, "disagree": 1}, "on_each_pair's_order": {"agree": 6, "disagree": 0}, "mean_difference": -2.01, "mean_absolute_difference_as_percent_of_the_mean_size": 52.1, "mean_absolute_difference_in_changes_between_members_as_percent_of_their_mean_size": 54.7}}}, {"quantity": "the mean weak-field Hall coefficient at 295 K, for the phonons' own scattering, in 1e-10 m³/C", "methods_and_checks": ["Plane-wave PAW DFT, on perfect crystals at zero pressure, some of which may really be disordered, or stable only at another pressure or temperature. The main method is r²SCAN. The linearised Boltzmann equation was solved at 295 K, at each functional's own 0 K lattice and without spin–orbit coupling, with harmonic phonons and their couplings from density-functional perturbation theory. It leaves out thermal expansion, anharmonicity, defects and all other scattering. The mean is a third of the Hall tensor's trace, and is negative for electrons. Our Hall coefficients missed their lab check, which was fixed beforehand for equal paths. In 15 nonmagnetic compounds at room temperature, two of them silicides and none an aluminide, the main method's differed from the measured ones by a median 59%, with one sign wrong, and 5 of 14 elements' signs were wrong too. For equal times the compounds' differed by 57%, with no sign wrong. With the phonons' own scattering they differed by 39%, with no sign wrong, in the 14 that gave a value. Most of the measurements are of films or were read off figures, and three doubtful ones were left out. Other studies of three of our worst misses, which we looked for only afterwards, differ from those used by up to tenfold and lie nearer to ours, so these figures may overstate our errors up to twofold."], "members": [{"member": "ZrIr3 (Pm-3m)", "note": "In HSE06 the program warned of a possible lower state, with a gap or unpaired spins, though true metals can get that warning too. None was searched for.", "r²SCAN": 3.76, "PBEsol": 3.62, "RPBE": 3.83}, {"member": "ZrIr (Cmcm)", "note": "In r²SCAN its ρλ differs 4.9-fold between directions, so a polycrystal's Hall coefficient can lie far from this mean.", "r²SCAN": 5.3}, {"member": "Zr2Ir (I4/mcm)", "note": "In HSE06 the program warned of a possible lower state, with a gap or unpaired spins, though true metals can get that warning too. None was searched for. Its lattice has imaginary harmonic phonons at 295 K in r²SCAN, of up to 8.5i meV. Whether the real crystal keeps this structure wasn't calculated. There's no value in r²SCAN."}]}, {"quantity": "the transverse magnetoresistance at 295 K, in 10 T and for a path of 10 nm, in %", "methods_and_checks": ["Plane-wave PAW DFT, on perfect crystals at zero pressure, some of which may really be disordered, or stable only at another pressure or temperature. The main method is r²SCAN. Every method takes the main one's 0 K lattice. The transport is semiclassical, and the scattering isn't calculated: all states are assumed to have equal paths. It's a mean over three axes at right angles, and has no lab check."], "members": [{"member": "ZrIr3 (Pm-3m)", "note": "In HSE06 the program warned of a possible lower state, with a gap or unpaired spins, though true metals can get that warning too. None was searched for.", "r²SCAN": 0.7, "PBEsol": 0.8, "LAK": 0.76, "HSE06": 0.47, "r²SCAN with spin–orbit coupling": 0.54}, {"member": "ZrIr (Cmcm)", "r²SCAN": 1.4, "PBEsol": 1.4, "LAK": 1.5, "HSE06": 1.5, "r²SCAN with spin–orbit coupling": 1.2}, {"member": "Zr5Ir3 (P6_3/mcm)", "note": "In HSE06 the program warned of a possible lower state, with a gap or unpaired spins, though true metals can get that warning too. None was searched for.", "r²SCAN": 5.2, "PBEsol": 5.4, "LAK": 5.3, "HSE06": 5.2, "r²SCAN with spin–orbit coupling": 3.9}, {"member": "Zr2Ir (I4/mcm)", "note": "In HSE06 the program warned of a possible lower state, with a gap or unpaired spins, though true metals can get that warning too. None was searched for. Its lattice has imaginary harmonic phonons at 295 K in r²SCAN, of up to 8.5i meV. Whether the real crystal keeps this structure wasn't calculated.", "r²SCAN": 1.8, "PBEsol": 2.0, "LAK": 1.8, "HSE06": 1.6, "r²SCAN with spin–orbit coupling": 1.7}], "agreement": {"margin": 0.01, "all methods": {"on_each_member's_sign": {"agree": 4, "disagree": 0}, "on_each_pair's_order": {"agree": 6, "disagree": 0}}, "PBEsol against r²SCAN": {"on_each_member's_sign": {"agree": 4, "disagree": 0}, "on_each_pair's_order": {"agree": 6, "disagree": 0}, "mean_difference": 0.125, "mean_absolute_difference_as_percent_of_the_mean_size": 5.5, "mean_absolute_difference_in_changes_between_members_as_percent_of_their_mean_size": 5.0}, "LAK against r²SCAN": {"on_each_member's_sign": {"agree": 4, "disagree": 0}, "on_each_pair's_order": {"agree": 6, "disagree": 0}, "mean_difference": 0.065, "mean_absolute_difference_as_percent_of_the_mean_size": 2.9, "mean_absolute_difference_in_changes_between_members_as_percent_of_their_mean_size": 2.4}, "HSE06 against r²SCAN": {"on_each_member's_sign": {"agree": 4, "disagree": 0}, "on_each_pair's_order": {"agree": 6, "disagree": 0}, "mean_difference": -0.0825, "mean_absolute_difference_as_percent_of_the_mean_size": 5.8, "mean_absolute_difference_in_changes_between_members_as_percent_of_their_mean_size": 8.6}, "r²SCAN with spin–orbit coupling against r²SCAN": {"on_each_member's_sign": {"agree": 4, "disagree": 0}, "on_each_pair's_order": {"agree": 6, "disagree": 0}, "mean_difference": -0.44, "mean_absolute_difference_as_percent_of_the_mean_size": 19.3, "mean_absolute_difference_in_changes_between_members_as_percent_of_their_mean_size": 26.2}}}]}